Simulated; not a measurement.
{"formula": "SrF2", "space_group": "Fm-3m", "property": "orbital make-up of the electronic states", "method": {"name": "r²SCAN, with Löwdin's projections of the states", "program": "our DFT code", "known_error": "In our tests on 61 crystals, our DFT code and VASP agreed within 0.05 eV on a centre and 1 point on a share nine times in ten, but another choice of orbitals often changes a share by 10 to 60% of itself, and typically moves a centre by 0.1 eV, or by 0.3 for an early metal's d and 0.7 for a metal's p."}, "notes": ["Our DFT code projects the states on free atoms' orbitals, made orthogonal by Löwdin's method, and our own script averages over energy, so counts and shares are approximate.", "A shell's centre is the mean energy of the middle 80% of its filled states, over all its element's atoms, and its marks are the means around their 10% and 90% points. Its count includes its share of the bonds, so a formally empty shell has one too.", "What a shell has below the lowest energy that is counted, as in the 2s bands of N, O and F, is left out, so its count can be short.", "Energies are from the valence-band top, and states are counted down to −12 eV. A shell may have gaps between its marks, so its centre is a mean and needn't be a level. Weight in a distant band can pull a mark far out, and the centre too.", "The shares of the highest filled and the lowest empty state are means over any states that are degenerate with them. Those within 0.3 eV can differ, since a flatter band nearby can outweigh that state.", "The empty d shell of Sr is projected on for the shares, and not for the counts.", "The d shell of Sr is wide enough to take in part of the neighbours' states, so its weight in the filled states can be too high.", "The remaining notes are on the crystal's structure and ground state.", "The gap of a halide in r²SCAN is typically 25 to 35% too narrow, by our tests."], "caution": "Some of these results are doubtful; see the notes after them.", "structure": {"cell": {"a": 5.791}, "sites": [["Sr", "4a", 0, 0, 0], ["F", "8c", 0.25, 0.25, 0.25]], "relaxed_in": "r²SCAN", "starting_structure": "a measured one from the Crystallography Open Database"}, "values": {"filled_shells": {"F 2p": {"electrons_per_atom": 5.8, "centre_eV": -0.77, "lower_mark_eV": -1.5, "upper_mark_eV": -0.1}}, "shares_within_0.3_eV_of_the_valence_band_top_percent": {"F 2p": 98, "Sr 4d": 1, "the rest": 1}, "shares_within_0.3_eV_of_the_conduction_band_bottom_percent": {"F 2p": 1, "the rest": 98}, "shares_of_the_highest_filled_state_percent": {"F 2p": 100}, "shares_of_the_lowest_empty_state_percent": {"the rest": 100}}, "ground_state": {"method": "r²SCAN", "program": "our DFT code", "energy_above_hull_meV_per_atom": 0, "magnetic_order": "none"}, "notes_on_the_results": {"notes": ["The rest of the states lies in shells that aren't named, such as most elements' outer s, or in no orbital, as between the atoms. At the conduction-band bottom it is so large that the named shells are a poor description. Most metals' empty p shells aren't projected on, so their neighbours' counts and shares take in part of that weight."]}, "run_times": {"this_property": ["Our DFT code, r²SCAN single point with density of states, 2 runs (3 atoms, 8×8×8 k-mesh, 17×17×17 k-mesh for the density of states): 2 to 3 s each on 4 vCPUs (AMD EPYC).", "Of these, the runs added for the analysis of the shells used 8 vCPU-seconds.", "Of these, the runs added for the analysis of the band edges used 12 vCPU-seconds."]}}